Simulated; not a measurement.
{"title": "Ga in place of Si, by its depth in H-covered Si(001)-2×1, strained by +1.5% in its plane", "sort": "surface segregation", "process": "epitaxy on Si from the vapour, or its doping, pretreatment or contamination", "equation": "Ga (deep) + Si (shallow) → Ga (shallow) + Si (deep)", "surface": "H-covered Si(001)-2×1, strained by +1.5% in its plane: rows of dimers, eight to a cell. Each dangling bond bears H.", "series": [{"series": "surface segregation, as the dopant changes (crystal: Si; face: (001)-2×1; cover: H; strain: strained by +1.5% in its plane)", "what_changes": "the dopant", "here": "Ga"}, {"series": "surface segregation, as the strain changes (dopant: Ga; crystal: Si; face: (001)-2×1; cover: H)", "what_changes": "the strain", "here": "strained by +1.5% in its plane"}, {"series": "surface segregation, as the cover changes (dopant: Ga; crystal: Si; face: (001)-2×1; strain: strained by +1.5% in its plane)", "what_changes": "the cover", "here": "H"}], "method": {"slab": "The slab has 14 atomic layers, and was built, before its strain, at the bulk's r²SCAN+rVV10 lattice constants. Its lowest two layers are held, as is the underside's ending of H. The top's reconstruction and cover were chosen, and weren't tested against others. The dopant was relaxed from the lattice's sites. No other form, such as an interstitial, was searched for. For this record DFT relaxed all but the 64 held atoms of the slab's 272 (GaSi₂₂₃H₄₈), in a periodic cell of 15.61 by 15.61 Å at 90° (2.44 nm²) that is 32.5 Å high. Any DFT that went into making the slab beforehand, as for its lattice constants, was done in our DFT code, another plane-wave PAW code.", "dft": "Plane-wave PAW DFT in VASP 6.6.1, with a cutoff of 500 eV, the single k-point (0.25, 0.25), Gaussian smearing of 0.02 eV and a dipole correction. Each gas is one molecule in a box, at the same cutoff. The PAW datasets are VASP's Ga_d, H_GW and Si, whose projectors are applied in real space on slabs. Structures were converged on r²SCAN+rVV10's own forces, to 0.03 eV/Å unless a doubt says otherwise, by our optimiser, in which a learned potential only chooses the next point. Each energy is then a single point from a fresh start, with its total moment held at a whole number. Where a closed shell on a slab had orbitals that polarise easily, or a narrow gap, a start with opposed moments was tried too, and a triplet if that won, if the gap was narrow or, in r²SCAN+rVV10, if one atom had filled and empty levels close together. A molecule with a small gap was tried at other total moments. Other methods began from r²SCAN+rVV10's moments, and on a slab kept an open shell's total. The lowest state is given, and that search can miss a lower one. The values in HSE06-D3(BJ), rev-vdW-DF2 and RPBE are such single points on r²SCAN+rVV10's structures, and not those methods' own minima or saddles. RPBE has no dispersion term, so can put a state that dispersion binds, as it does a large adsorbed molecule, far too high. Short launches in RPBE start each run, seed its spins, and print the charges of r²SCAN+rVV10's orbitals, which they then hold still. Their energies and forces, of which VASP can warn, aren't used.", "search": "Each slab was relaxed by DFT from the built lattice, with no search for rebuilt forms, so a lower form may exist."}, "known_errors": ["This sort of step missed our check against measurements. Against 6 measured segregation enthalpies on Si(001) and Ge(001), r²SCAN+rVV10 was off by 0.29 eV on average (53% of their mean size), and too low in 4. On the same structures the error was 0.30 eV (53%) in HSE06-D3(BJ), 0.26 eV (47%) in rev-vdW-DF2, 0.28 eV (51%) in RPBE. Of 9 differences over 0.3 eV between those cases, r²SCAN+rVV10 had the right sign in 8, and was off by 0.39 eV (72%) on average. The references are all one laboratory's, from growth that may not have reached equilibrium, and no compound was checked. These checks, and any counts of repeated searches, are from calculations in our DFT code, another code. On our DFT code's structures for 81 cases, VASP's barriers and energies differed from that code's by a mean 0.016 eV in r²SCAN+rVV10 (1.4% of their mean size), by 0.009 eV or less in HSE06-D3(BJ) and RPBE (under 1%), and by 0.031 eV in rev-vdW-DF2 (3%). In the 38 quickest of 64 cases that were repeated whole, r²SCAN+rVV10's values differed by a median 0.013 eV (1%). But three of those searches ended with another path or site, and had values up to fourfold, or 1.5 eV, apart.", "In our DFT code, a finer k-mesh moved barriers and reaction energies by under 0.01 eV on average (under 1%), and by 0.17 eV at most.", "Segregation energies can depend more on the k-mesh than that average, where the dopant gives a carrier. A dopant can also give its carrier to the surface's own states, and its energy then needn't have levelled off by the deep reference's layer. Those tests were in our DFT code.", "Energies are electronic ones, extrapolated to no smearing, with no zero-point, thermal or entropy terms and no spin–orbit coupling. They hold for this slab and coverage, and the slab's size wasn't varied for this case."], "doubts": ["Some of these results are doubtful; see the notes after them."], "values": [{"quantity": "segregation energy to the top atomic layer", "definition": "The neutral slab's energy with the Ga atom there, less that with it in the ninth atomic layer, so it's negative where the shallower site is favoured. There is one Ga atom to 244 Å² of the face, so neither state is the dilute bulk's. In a covered site the Ga atom starts bonded to that site's H.", "eV": {"r²SCAN+rVV10": 0.3, "HSE06-D3(BJ)": null, "rev-vdW-DF2": 0.21, "RPBE": 0.18}, "agreement": "The slab's 2 methods with dispersion agree on the sign, and span 0.09 eV, or 30% of r²SCAN+rVV10's value. RPBE, without dispersion, has the same sign as r²SCAN+rVV10."}, {"quantity": "segregation energy to the second atomic layer", "definition": "As for the value before, at this site.", "eV": {"r²SCAN+rVV10": 0.11, "HSE06-D3(BJ)": null, "rev-vdW-DF2": 0.07, "RPBE": 0.06}, "agreement": "The slab's 2 methods with dispersion agree on the sign, and span 0.04 eV, or 36% of r²SCAN+rVV10's value. RPBE, without dispersion, has the same sign as r²SCAN+rVV10."}, {"quantity": "segregation energy to the third atomic layer (between the dimer rows)", "definition": "As for the value before, at this site.", "eV": {"r²SCAN+rVV10": -0.12, "HSE06-D3(BJ)": -0.11, "rev-vdW-DF2": -0.13, "RPBE": -0.15}, "agreement": "The slab's 3 methods with dispersion agree on the sign, and span 0.02 eV, or 17% of r²SCAN+rVV10's value. RPBE, without dispersion, has the same sign as r²SCAN+rVV10."}, {"quantity": "segregation energy to the third atomic layer (under a dimer row)", "definition": "As for the value before, at this site.", "eV": {"r²SCAN+rVV10": 0.22, "HSE06-D3(BJ)": 0.24, "rev-vdW-DF2": 0.22, "RPBE": 0.22}, "agreement": "The slab's 3 methods with dispersion agree on the sign, and span 0.02 eV, or 9% of r²SCAN+rVV10's value. RPBE, without dispersion, has the same sign as r²SCAN+rVV10."}, {"quantity": "segregation energy to the fourth atomic layer (between the dimer rows)", "definition": "As for the value before, at this site.", "eV": {"r²SCAN+rVV10": -0.07, "HSE06-D3(BJ)": -0.06, "rev-vdW-DF2": -0.07, "RPBE": -0.08}, "agreement": "The slab's 3 methods with dispersion agree on the sign, and span 0.01 eV. RPBE, without dispersion, has the same sign as r²SCAN+rVV10."}, {"quantity": "segregation energy to the fourth atomic layer (under a dimer row)", "definition": "As for the value before, at this site.", "eV": {"r²SCAN+rVV10": 0.15, "HSE06-D3(BJ)": 0.13, "rev-vdW-DF2": 0.14, "RPBE": 0.15}, "agreement": "The slab's 3 methods with dispersion agree on the sign, and span 0.02 eV, or 13% of r²SCAN+rVV10's value. RPBE, without dispersion, has the same sign as r²SCAN+rVV10."}, {"quantity": "segregation energy to the sixth atomic layer", "definition": "As for the value before, at this site.", "eV": {"r²SCAN+rVV10": 0.0, "HSE06-D3(BJ)": -0.01, "rev-vdW-DF2": 0.0, "RPBE": 0.0}, "agreement": "The slab's 3 methods with dispersion span 0.01 eV."}, {"quantity": "segregation energy to the top atomic layer, with that site's H gone to the gas as ½ H₂", "definition": "The energy of the slab with a bare Ga atom in its top layer and of half a H₂ molecule, less that of the wholly covered slab with the Ga atom in the ninth atomic layer.", "eV": {"r²SCAN+rVV10": -0.17, "HSE06-D3(BJ)": -0.4, "rev-vdW-DF2": -0.2, "RPBE": -0.36}, "agreement": "The slab's 3 methods with dispersion agree on the sign, and span 0.23 eV, or 135% of r²SCAN+rVV10's value. RPBE, without dispersion, has the same sign as r²SCAN+rVV10."}], "notes": ["HSE06-D3(BJ) gave no energy for the state “Ga in the top atomic layer” and the state “Ga in the second atomic layer”. Its calculation crashed, or ran out of time or memory.", "HSE06-D3(BJ)'s values, and any that build on them, are less sure for the state “Ga in the third atomic layer (between the dimer rows)”, the state “Ga in the third atomic layer (under a dimer row)”, the state “Ga in the fourth atomic layer (between the dimer rows)”, the state “Ga in the fourth atomic layer (under a dimer row)”, the state “Ga in the sixth atomic layer” and the state “Ga in the ninth atomic layer”, where r²SCAN+rVV10's gap is under 0.3 eV, since exact exchange on so few k-points can open a false gap.", "HSE06-D3(BJ)'s exact exchange is on VASP's coarser grid (PRECFOCK = Fast). "], "states": {"about": "All of these are r²SCAN+rVV10's, unless a key names another method. An atom's number is its place in the cell, and a bonded neighbour is any atom within about 1.3 times the sum of the covalent radii, which at a saddle can be a mere contact. An atom's moment is that within its Voronoi cell. A slab's gap and edges are those of the whole thin slab at its k-points, surface states and underside included, so they aren't the material's own. Those points omit Γ, so they can overstate even the slab's gap, and serve only to compare states. Where a molecule has no bound empty level, its LUMO is a state of its box. The dipole is the whole cell's, and is positive where its positive end is on top. Bader's charges are left out where their basins were doubtful, and on a slab with covalent bonds between like atoms, where their signs can mislead. Hirshfeld's are on another scale, and are usually several times smaller. ", "each": [{"state": "Ga in the top atomic layer", "formula": "GaSi₂₂₃H₄₈", "forms_relaxed_by_dft": 1, "bonded_neighbours_Å": {"Ga11": "H271 1.56, Si23 2.46, Si12 2.47, Si27 2.48"}, "hirshfeld_charges_e": {"Ga11": 0.06}, "moments_muB": {"cell": 1.0}, "gap_eV": {"r²SCAN+rVV10": 0.05}, "dipole_e_Å": -0.34, "positions_Å": "Ga11 8.57 7.81 24.51; Si12 11.04 7.81 24.33; Si23 7.92 5.90 23.10; Si27 7.92 9.73 23.09; H271 7.97 7.82 25.95"}, {"state": "Ga in the second atomic layer", "formula": "GaSi₂₂₃H₄₈", "forms_relaxed_by_dft": 1, "bonded_neighbours_Å": {"Ga23": "Si11 2.41, Si38 2.42, Si7 2.42, Si39 2.45"}, "hirshfeld_charges_e": {"Ga23": -0.01}, "moments_muB": {"cell": 1.0}, "gap_eV": {"r²SCAN+rVV10": 0.03}, "dipole_e_Å": -0.27, "positions_Å": "Si7 8.60 3.86 24.33; Si11 8.59 7.87 24.34; Ga23 7.88 5.88 23.19; Si38 5.85 5.86 21.88; Si39 9.75 5.85 21.61"}, {"state": "Ga in the third atomic layer (between the dimer rows)", "formula": "GaSi₂₂₃H₄₈", "forms_relaxed_by_dft": 1, "bonded_neighbours_Å": {"Ga38": "Si23 2.42, Si22 2.42, Si58 2.43, Si54 2.43"}, "hirshfeld_charges_e": {"Ga38": 0.0}, "moments_muB": {"cell": 1.0}, "gap_eV": {"r²SCAN+rVV10": 0.02, "HSE06-D3(BJ)": 0.06}, "dipole_e_Å": -0.22, "positions_Å": "Si22 3.75 5.85 23.11; Si23 7.95 5.85 23.11; Ga38 5.85 5.85 21.91; Si54 5.85 3.89 20.47; Si58 5.85 7.81 20.47"}, {"state": "Ga in the third atomic layer (under a dimer row)", "formula": "GaSi₂₂₃H₄₈", "forms_relaxed_by_dft": 1, "bonded_neighbours_Å": {"Ga39": "Si55 2.38, Si59 2.38, Si24 2.42, Si23 2.42"}, "hirshfeld_charges_e": {"Ga39": -0.01}, "moments_muB": {"cell": 1.0}, "gap_eV": {"r²SCAN+rVV10": 0.05, "HSE06-D3(BJ)": 0.14}, "band_edges_from_the_vacuum_eV": {"HSE06-D3(BJ)": {"highest_filled": -5.33, "lowest_empty": -5.19}}, "dipole_e_Å": -0.14, "positions_Å": "Si23 7.88 5.86 23.10; Si24 11.62 5.85 23.09; Ga39 9.75 5.85 21.57; Si55 9.75 3.87 20.26; Si59 9.75 7.84 20.26"}, {"state": "Ga in the fourth atomic layer (between the dimer rows)", "formula": "GaSi₂₂₃H₄₈", "forms_relaxed_by_dft": 1, "bonded_neighbours_Å": {"Ga58": "Si75 2.41, Si74 2.42, Si42 2.42, Si38 2.42"}, "hirshfeld_charges_e": {"Ga58": -0.01}, "moments_muB": {"cell": 1.0}, "gap_eV": {"r²SCAN+rVV10": 0.03, "HSE06-D3(BJ)": 0.07}, "dipole_e_Å": -0.12, "positions_Å": "Si38 5.85 5.82 21.88; Si42 5.85 9.78 21.88; Ga58 5.85 7.80 20.49; Si74 3.93 7.80 19.02; Si75 7.77 7.80 19.02"}, {"state": "Ga in the fourth atomic layer (under a dimer row)", "formula": "GaSi₂₂₃H₄₈", "forms_relaxed_by_dft": 1, "bonded_neighbours_Å": {"Ga59": "Si39 2.38, Si43 2.38, Si76 2.38, Si75 2.38"}, "hirshfeld_charges_e": {"Ga59": -0.01}, "moments_muB": {"cell": 1.0}, "gap_eV": {"r²SCAN+rVV10": 0.07, "HSE06-D3(BJ)": 0.2}, "band_edges_from_the_vacuum_eV": {"HSE06-D3(BJ)": {"highest_filled": -5.26, "lowest_empty": -5.06}}, "dipole_e_Å": -0.02, "positions_Å": "Si39 9.75 5.81 21.55; Si43 9.75 9.79 21.55; Ga59 9.75 7.80 20.25; Si75 7.70 7.80 19.03; Si76 11.79 7.80 19.03"}, {"state": "Ga in the sixth atomic layer", "formula": "GaSi₂₂₃H₄₈", "forms_relaxed_by_dft": 1, "bonded_neighbours_Å": {"Ga87": "Si71 2.39, Si75 2.40, Si102 2.40, Si103 2.40"}, "hirshfeld_charges_e": {"Ga87": -0.01}, "moments_muB": {"cell": 1.0}, "gap_eV": {"r²SCAN+rVV10": 0.05, "HSE06-D3(BJ)": 0.13}, "band_edges_from_the_vacuum_eV": {"HSE06-D3(BJ)": {"highest_filled": -5.2, "lowest_empty": -5.07}}, "dipole_e_Å": 0.07, "positions_Å": "Si71 7.73 3.87 19.03; Si75 7.73 7.83 19.03; Ga87 7.77 5.85 17.69; Si102 5.81 5.85 16.31; Si103 9.78 5.85 16.37"}, {"state": "Ga in the ninth atomic layer", "formula": "GaSi₂₂₃H₄₈", "forms_relaxed_by_dft": 1, "bonded_neighbours_Å": {"Ga139": "Si122 2.39, Si155 2.39, Si151 2.39, Si123 2.40"}, "hirshfeld_charges_e": {"Ga139": -0.01}, "moments_muB": {"cell": 1.0}, "gap_eV": {"r²SCAN+rVV10": 0.04, "HSE06-D3(BJ)": 0.12}, "band_edges_from_the_vacuum_eV": {"HSE06-D3(BJ)": {"highest_filled": -5.13, "lowest_empty": -5.01}}, "dipole_e_Å": 0.25, "positions_Å": "Si122 5.82 7.80 14.98; Si123 9.78 7.80 15.03; Ga139 7.82 7.80 13.67; Si151 7.81 5.82 12.32; Si155 7.81 9.78 12.32"}, {"state": "Ga in the top atomic layer, without that site's H", "formula": "GaSi₂₂₃H₄₇", "forms_relaxed_by_dft": 1, "bonded_neighbours_Å": {"Ga11": "Si23 2.38, Si27 2.38, Si12 2.44"}, "hirshfeld_charges_e": {"Ga11": 0.13}, "gap_eV": {"r²SCAN+rVV10": 1.25, "HSE06-D3(BJ)": 1.66}, "band_edges_from_the_vacuum_eV": {"r²SCAN+rVV10": {"highest_filled": -4.95, "lowest_empty": -3.7}, "HSE06-D3(BJ)": {"highest_filled": -5.16, "lowest_empty": -3.49}}, "dipole_e_Å": 0.26, "positions_Å": "Ga11 8.70 7.80 24.01; Si12 11.12 7.80 24.31; Si23 7.87 5.77 23.09; Si27 7.87 9.83 23.09"}, {"state": "H₂ in the gas", "formula": "H₂", "bonded_neighbours_Å": {"H1": "H2 0.74"}, "hirshfeld_charges_e": {"H1": 0.0}, "homo_lumo_gap_eV": {"r²SCAN+rVV10": 10.86, "HSE06-D3(BJ)": 11.46}}]}, "notes_on_the_results": {"doubts": ["In the state “Ga in the top atomic layer”, the state “Ga in the second atomic layer”, the state “Ga in the third atomic layer (between the dimer rows)”, the state “Ga in the third atomic layer (under a dimer row)”, the state “Ga in the fourth atomic layer (between the dimer rows)”, the state “Ga in the sixth atomic layer” and the state “Ga in the ninth atomic layer” the slab has no gap over its k-points, as where a carrier spreads through it, so its total moment is only the one that was imposed. "]}, "run_times": ["r²SCAN+rVV10 relaxation in VASP, with the learned potential PET-MAD choosing the steps, 9 runs (271 to 272 atoms): 2,838 to 12,166 s each on 32 vCPUs (AMD EPYC, Intel Xeon).", "r²SCAN+rVV10 single point in VASP, after a rough start in RPBE, 9 runs (271 to 272 atoms): 870 to 8,002 s each on 32 vCPUs (AMD EPYC, Intel Xeon).", "r²SCAN+rVV10 relaxation of a molecule in VASP, with the learned potential PET-MAD choosing the steps (2 atoms): 67 s on 8 vCPUs (AMD EPYC).", "r²SCAN+rVV10 single point of a molecule in VASP, after a rough start in RPBE (2 atoms): 107 s on 8 vCPUs (Intel Xeon).", "rev-vdW-DF2 single point in VASP, after a rough start in RPBE, 9 runs (271 to 272 atoms): 803 to 2,945 s each on 32 vCPUs (AMD EPYC, Intel Xeon).", "RPBE single point in VASP, after a rough start in RPBE, 9 runs (271 to 272 atoms): 539 to 3,278 s each on 32 vCPUs (AMD EPYC, Intel Xeon).", "a single point in VASP, with no result as it passed its time limit, 4 runs: 54,004 s each on 32 vCPUs (AMD EPYC, Intel Xeon).", "HSE06-D3(BJ) single point in VASP, after a rough start in RPBE, 7 runs (271 to 272 atoms): 9,164 to 14,298 s each on 32 vCPUs (AMD EPYC, Intel Xeon).", "rev-vdW-DF2 single point of a molecule in VASP, after a rough start in RPBE (2 atoms): 34 s on 8 vCPUs (AMD EPYC).", "RPBE single point of a molecule in VASP, after a rough start in RPBE (2 atoms): 19 s on 8 vCPUs (AMD EPYC).", "HSE06-D3(BJ) single point of a molecule in VASP, after a rough start in RPBE (2 atoms): 26 s on 8 vCPUs (AMD EPYC)."]}